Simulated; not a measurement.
{"formula": "ScIn2CrS6", "space_group": "R3", "property": "relaxed structure and formation energy", "method": {"name": "r²SCAN", "program": "dft", "known_error": "On compounds other than oxides and halides in our tests, it missed measured formation enthalpies by 0.06 eV per atom and volumes by 1.6% on average. Its competing phases and elements may have used any of our builds. Put on one zero, their energies agreed within 0.13 meV per atom in nine of ten, but about one magnetic run in fifty ended in another state."}, "notes": ["A learned potential took the relaxation's first steps, and DFT finished it. No distortion of lower symmetry was looked for, except any that an order of spins or orbitals brings, so the crystal may be unstable against one.", "The hull is built from a list of measured and predicted phases of these elements, in the same method. Most of those were relaxed by a learned potential and then loosely by DFT, which in a few left the potential's cell as it was.", "In our tests the cohesive energies of 22 transition metals missed by 0.4 eV per atom on average, and a compound carries its elements' errors in proportion.", "A label such as In1 counts that element's sites, in the structure's order.", "Our list of phases has no other structure of this formula, so none was compared.", "Its gap is called direct or indirect in the zone of the magnetic cell, which is twice as large as the crystal's primitive cell and folds its bands.", "r²SCAN can choose the wrong magnetic order, or give one to a crystal that really has none."], "caution": "Some of these results are doubtful; see the notes after them.", "values": {"formation_energy_eV_per_atom": -1.142, "energy_above_hull_meV_per_atom": 54, "cohesive_energy_eV_per_atom": 4.15, "band_gap_eV": 1.76, "gap_is_direct": false, "least_direct_gap_eV": 1.8, "density_g_per_cm3": 4.19, "volume_Å3_per_atom": 20.58, "magnetic_order": "antiferromagnetic", "kind_of_order_is_decided_in_this_method": true, "net_moment_μB_per_formula_unit": 0.0, "dimensions_of_bonding": 3, "is_polar": true, "nearest_neighbours_Å": {"Cr–S": 2.43, "In–S": 2.55, "Sc–S": 2.56}, "neighbours": {"Sc": "6 S (3 at 2.56 and 3 at 2.61 Å) [ScS₆ octahedron, angles 84 to 97°]", "In1": "6 S (3 at 2.55 and 3 at 2.72 Å) [InS₆ octahedron, angles 80 to 106°]", "In2": "6 S (3 at 2.55 and 3 at 2.75 Å) [InS₆ octahedron, angles 73 to 107°]", "Cr": "6 S at 2.43 Å [CrS₆ octahedron, angles 85 to 94°]", "S1": "1 Cr at 2.43 Å, 2 In at 2.55 and 2.72 Å and 1 Sc at 2.61 Å", "S2": "1 Cr at 2.43 Å, 2 In at 2.55 and 2.75 Å and 1 Sc at 2.56 Å"}, "shortest_distances_of_other_pairs_Å": {"Sc–In": 3.47, "In–Cr": 3.51}, "lowest_mixture_of_other_formulas": [{"formula": "In2S3", "space_group": "I4_1/amd", "share_of_atoms": 0.5, "formation_energy_eV_per_atom": -0.767, "structure_is_from": "the Materials Project"}, {"formula": "ScCr3S6", "space_group": "C2/m", "share_of_atoms": 0.333, "formation_energy_eV_per_atom": -1.339, "structure_is_from": "our own calculations"}, {"formula": "Sc2S3", "space_group": "Fddd", "share_of_atoms": 0.167, "formation_energy_eV_per_atom": -2.197, "structure_is_from": "the Materials Project"}], "energy_above_that_mixture_meV_per_atom": 54}, "structure": {"cell": {"a": 6.423, "c": 17.28}, "sites": [["Sc", "3a", 0, 0, 0], ["In", "3a", 0, 0, 0.2007], ["In", "3a", 0, 0, 0.7067], ["Cr", "3a", 0, 0, 0.5037], ["S", "9b", 0.0037, 0.6345, 0.7622], ["S", "9b", 0.0156, 0.3033, 0.5916]], "relaxed_in": "r²SCAN", "before_relaxation": {"source": "a calculated one from the Alexandria database", "space_group": "R3", "cell": {"a": 6.451, "c": 17.317}, "sites": [["Sc", "3a", 0, 0, 0], ["In", "3a", 0, 0, 0.2015], ["In", "3a", 0, 0, 0.7078], ["Cr", "3a", 0, 0, 0.5033], ["S", "9b", 0.0014, 0.63, 0.7618], ["S", "9b", 0.0185, 0.3029, 0.5909]]}}, "notes_on_the_results": {"notes": ["Through its 6 S, Sc shares a face with 1 In, edges with 3 In, and corners with 3 In and 6 Cr. Through its 6 S, In1 shares a face with 1 Sc, edges with 3 Cr, and corners with 3 Sc and 6 In (In–S–In 123 to 128°). Through its 6 S, In2 shares a face with 1 Cr, edges with 3 Sc, and corners with 6 In (In–S–In 123 to 128°) and 3 Cr. Through its 6 S, Cr shares a face with 1 In, edges with 3 In, and corners with 6 Sc and 3 In.", "The formation energy is relative to hcp Sc (ferromagnetic in r²SCAN, unlike the real metal; the moments lower that metal by about 40 meV per Sc atom), tetragonal In, antiferromagnetic bcc Cr and orthorhombic S₈.", "Without a U, the gap in r²SCAN of a compound with moments on an open d shell can be several times too narrow."]}, "run_times": {"relaxation_and_ground_state": ["The learned potential PET-OMat, first guess at the structure, which DFT may not use (10 atoms): 8 s on 4 vCPUs (AMD EPYC).", "r²SCAN single point, 6 runs: from 6 s (10 atoms, 3×3×3 k-mesh, light settings) to 18 s (20 atoms, 25 k-points, spin-polarised, light settings) on 4 vCPUs, summing to 69 s.", "r²SCAN single point, 4 runs (spin-polarised): from 9 s (20 atoms, 32 k-points, light settings) to 23 s (20 atoms, 108 k-points) on 16 vCPUs, summing to 54 s.", "r²SCAN relaxation (10 atoms, 4×4×4 k-mesh, spin-polarised, 6 steps): 11 s on 16 vCPUs (AMD EPYC).", "r²SCAN single point with band energies, 6 runs (20 atoms, 108 k-points, spin-polarised): from 23 s (bands at 8 k-points) to 62 s (bands at 120 k-points) on 16 vCPUs (AMD EPYC), summing to 3.5 min.", "Together these used 78 vCPU-minutes."]}}